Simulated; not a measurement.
{"formula": "LaGaO3", "space_group": "Pnma", "property": "shifts of the vibrations at Γ with pressure", "method": {"name": "harmonic modes at Γ, from force constants by perturbation theory in r²SCAN, in cells with 2% less and more volume, with the shape and atoms relaxed", "program": "The DFT code, with our own scripts for the modes and their slopes", "known_error": "In our tests on 14 insulators without moments, half of 62 measured slopes, all under 10 cm⁻¹ per GPa, were met within 0.4, and nine in ten within 1.1."}, "notes": ["A Grüneisen parameter is −d ln ν/d ln V, and a slope is that times the frequency over the bulk modulus, both at zero pressure and 0 K.", "In our tests, two codes' Grüneisen parameters differed by up to 0.15 for lines above 170 cm⁻¹, and mostly by up to 0.4 for those from 90 to 150, and none under 90 was compared. For a line near 90 cm⁻¹ that pressure softens fast, they were −5.9 and −4.4.", "Polar modes are taken at their transverse frequencies.", "The remaining notes are on the crystal's structure and ground state.", "The gap in r²SCAN is typically 20 to 30% too narrow, by our tests."], "structure": {"cell": {"a": 5.501, "b": 7.782, "c": 5.523}, "sites": [["La", "4c", 0.0203, 0.25, 0.4947], ["Ga", "4a", 0, 0, 0], ["O", "4c", -0.0086, 0.25, 0.9307], ["O", "8d", 0.2262, 0.5371, 0.7267]], "relaxed_in": "r²SCAN", "starting_structure": "a measured one from the Crystallography Open Database"}, "values": {"highest_mode_slope_cm-1_per_GPa": 7.7, "highest_mode_gruneisen_parameter": 1.94, "least_gruneisen_parameter_of_modes_from_50_cm-1": -6.0, "modes": [{"frequency_cm-1": 65, "symmetry": "Ag", "allowed_in": "Raman", "gruneisen_parameter": -5.1, "slope_cm-1_per_GPa": -1.9, "kinetic_energy_and_motion": "La 75%, O 25%"}, {"frequency_cm-1": 84, "symmetry": "Au", "allowed_in": "neither Raman nor infrared", "gruneisen_parameter": 1.0, "slope_cm-1_per_GPa": 0.5, "kinetic_energy_and_motion": "La 93%"}, {"frequency_cm-1": 104, "symmetry": "B2g", "allowed_in": "Raman", "gruneisen_parameter": 1.1, "slope_cm-1_per_GPa": 0.6, "kinetic_energy_and_motion": "La 92%"}, {"frequency_cm-1": 105, "symmetry": "B1g", "allowed_in": "Raman", "gruneisen_parameter": -6.0, "slope_cm-1_per_GPa": -3.6, "kinetic_energy_and_motion": "O 93%"}, {"frequency_cm-1": 111, "symmetry": "B1u", "allowed_in": "infrared", "gruneisen_parameter": 1.7, "slope_cm-1_per_GPa": 1.0, "kinetic_energy_and_motion": "La 84%"}, {"frequency_cm-1": 122, "symmetry": "B3u", "allowed_in": "infrared", "gruneisen_parameter": 2.7, "slope_cm-1_per_GPa": 1.8, "kinetic_energy_and_motion": "La 76%, Ga 19%"}, {"frequency_cm-1": 124, "symmetry": "B2g", "allowed_in": "Raman", "gruneisen_parameter": -2.9, "slope_cm-1_per_GPa": -2.0, "kinetic_energy_and_motion": "O 53%, La 47%"}, {"frequency_cm-1": 135, "symmetry": "Ag", "allowed_in": "Raman", "gruneisen_parameter": 1.5, "slope_cm-1_per_GPa": 1.2, "kinetic_energy_and_motion": "La 64%, O 36%"}, {"frequency_cm-1": 140, "symmetry": "B3g", "allowed_in": "Raman", "gruneisen_parameter": 1.6, "slope_cm-1_per_GPa": 1.3, "kinetic_energy_and_motion": "La 99%"}, {"frequency_cm-1": 149, "symmetry": "B2g", "allowed_in": "Raman", "gruneisen_parameter": -0.1, "slope_cm-1_per_GPa": -0.1, "kinetic_energy_and_motion": "La 58%, O 42%"}, {"frequency_cm-1": 149, "symmetry": "B3u", "allowed_in": "infrared", "gruneisen_parameter": 1.5, "slope_cm-1_per_GPa": 1.2, "kinetic_energy_and_motion": "La 46%, O 28%, Ga 26%"}, {"frequency_cm-1": 159, "symmetry": "B2u", "allowed_in": "infrared", "gruneisen_parameter": 1.8, "slope_cm-1_per_GPa": 1.6, "kinetic_energy_and_motion": "La 44%, Ga 34%, O 22%"}, {"frequency_cm-1": 166, "symmetry": "B2u", "allowed_in": "infrared", "gruneisen_parameter": 1.2, "slope_cm-1_per_GPa": 1.1, "kinetic_energy_and_motion": "Ga 74%, O 25%"}, {"frequency_cm-1": 167, "symmetry": "Au", "allowed_in": "neither Raman nor infrared", "gruneisen_parameter": 1.4, "slope_cm-1_per_GPa": 1.3, "kinetic_energy_and_motion": "Ga 76%, O 20%"}, {"frequency_cm-1": 168, "symmetry": "B1u", "allowed_in": "infrared", "gruneisen_parameter": 2.1, "slope_cm-1_per_GPa": 2.0, "kinetic_energy_and_motion": "La 44%, Ga 35%, O 21%"}, {"frequency_cm-1": 174, "symmetry": "Ag", "allowed_in": "Raman", "gruneisen_parameter": 0.19, "slope_cm-1_per_GPa": 0.2, "kinetic_energy_and_motion": "La 58%, O 42%"}, {"frequency_cm-1": 176, "symmetry": "B1g", "allowed_in": "Raman", "gruneisen_parameter": 1.05, "slope_cm-1_per_GPa": 1.1, "kinetic_energy_and_motion": "La 84%, O 16%"}, {"frequency_cm-1": 195, "symmetry": "Au", "allowed_in": "neither Raman nor infrared", "gruneisen_parameter": 1.24, "slope_cm-1_per_GPa": 1.4, "kinetic_energy_and_motion": "Ga 96%"}, {"frequency_cm-1": 236, "symmetry": "B3u", "allowed_in": "infrared", "gruneisen_parameter": 2.32, "slope_cm-1_per_GPa": 3.1, "kinetic_energy_and_motion": "Ga 71%, O 28%"}, {"frequency_cm-1": 237, "symmetry": "B1u", "allowed_in": "infrared", "gruneisen_parameter": 1.41, "slope_cm-1_per_GPa": 1.9, "kinetic_energy_and_motion": "O 51%, Ga 43%"}, {"frequency_cm-1": 252, "symmetry": "B3u", "allowed_in": "infrared", "gruneisen_parameter": 0.51, "slope_cm-1_per_GPa": 0.7, "kinetic_energy_and_motion": "O 73%, Ga 26%"}, {"frequency_cm-1": 262, "symmetry": "Ag", "allowed_in": "Raman", "gruneisen_parameter": 0.49, "slope_cm-1_per_GPa": 0.7, "kinetic_energy_and_motion": "O 99%"}, {"frequency_cm-1": 266, "symmetry": "B2u", "allowed_in": "infrared", "gruneisen_parameter": 1.93, "slope_cm-1_per_GPa": 2.9, "kinetic_energy_and_motion": "Ga 51%, O 49%"}, {"frequency_cm-1": 270, "symmetry": "Au", "allowed_in": "neither Raman nor infrared", "gruneisen_parameter": 1.99, "slope_cm-1_per_GPa": 3.0, "kinetic_energy_and_motion": "O 75%, Ga 25%"}, {"frequency_cm-1": 270, "symmetry": "B1u", "allowed_in": "infrared", "gruneisen_parameter": 1.95, "slope_cm-1_per_GPa": 3.0, "kinetic_energy_and_motion": "O 52%, Ga 48%"}, {"frequency_cm-1": 280, "symmetry": "B3u", "allowed_in": "infrared", "gruneisen_parameter": 1.23, "slope_cm-1_per_GPa": 1.9, "kinetic_energy_and_motion": "O 63%, Ga 37%"}, {"frequency_cm-1": 281, "symmetry": "Ag", "allowed_in": "Raman", "gruneisen_parameter": 0.08, "slope_cm-1_per_GPa": 0.1, "kinetic_energy_and_motion": "O 99%"}, {"frequency_cm-1": 290, "symmetry": "B2u", "allowed_in": "infrared", "gruneisen_parameter": 1.45, "slope_cm-1_per_GPa": 2.4, "kinetic_energy_and_motion": "Ga 77%, O 21%"}, {"frequency_cm-1": 292, "symmetry": "B1u", "allowed_in": "infrared", "gruneisen_parameter": 1.51, "slope_cm-1_per_GPa": 2.5, "kinetic_energy_and_motion": "Ga 78%, O 21%"}, {"frequency_cm-1": 293, "symmetry": "B3u", "allowed_in": "infrared", "gruneisen_parameter": 1.78, "slope_cm-1_per_GPa": 2.9, "kinetic_energy_and_motion": "Ga 61%, La 20%, O 19%"}, {"frequency_cm-1": 293, "symmetry": "Au", "allowed_in": "neither Raman nor infrared", "gruneisen_parameter": 1.3, "slope_cm-1_per_GPa": 2.1, "kinetic_energy_and_motion": "Ga 85%"}, {"frequency_cm-1": 309, "symmetry": "B2u", "allowed_in": "infrared", "gruneisen_parameter": 1.43, "slope_cm-1_per_GPa": 2.5, "kinetic_energy_and_motion": "O 69%, Ga 31%"}, {"frequency_cm-1": 322, "symmetry": "Au", "allowed_in": "neither Raman nor infrared", "gruneisen_parameter": 0.94, "slope_cm-1_per_GPa": 1.7, "kinetic_energy_and_motion": "O 90%"}, {"frequency_cm-1": 322, "symmetry": "B3g", "allowed_in": "Raman", "gruneisen_parameter": 1.08, "slope_cm-1_per_GPa": 1.9, "kinetic_energy_and_motion": "O 99%"}, {"frequency_cm-1": 331, "symmetry": "B1g", "allowed_in": "Raman", "gruneisen_parameter": 1.23, "slope_cm-1_per_GPa": 2.3, "kinetic_energy_and_motion": "O 94%"}, {"frequency_cm-1": 332, "symmetry": "B1u", "allowed_in": "infrared", "gruneisen_parameter": 0.79, "slope_cm-1_per_GPa": 1.5, "kinetic_energy_and_motion": "O 71%, Ga 27%"}, {"frequency_cm-1": 350, "symmetry": "B1u", "allowed_in": "infrared", "gruneisen_parameter": 1.5, "slope_cm-1_per_GPa": 3.0, "kinetic_energy_and_motion": "O 76%, Ga 19%"}, {"frequency_cm-1": 355, "symmetry": "B2g", "allowed_in": "Raman", "gruneisen_parameter": 1.45, "slope_cm-1_per_GPa": 2.9, "kinetic_energy_and_motion": "O 99%"}, {"frequency_cm-1": 399, "symmetry": "B3g", "allowed_in": "Raman", "gruneisen_parameter": 3.94, "slope_cm-1_per_GPa": 8.8, "kinetic_energy_and_motion": "O 100%; stretches Ga–O"}, {"frequency_cm-1": 399, "symmetry": "B1g", "allowed_in": "Raman", "gruneisen_parameter": 4.02, "slope_cm-1_per_GPa": 9.0, "kinetic_energy_and_motion": "O 100%; stretches Ga–O"}, {"frequency_cm-1": 407, "symmetry": "Ag", "allowed_in": "Raman", "gruneisen_parameter": 3.73, "slope_cm-1_per_GPa": 8.5, "kinetic_energy_and_motion": "O 100%; stretches Ga–O"}, {"frequency_cm-1": 408, "symmetry": "B2g", "allowed_in": "Raman", "gruneisen_parameter": 0.51, "slope_cm-1_per_GPa": 1.2, "kinetic_energy_and_motion": "O 99%"}, {"frequency_cm-1": 410, "symmetry": "B1u", "allowed_in": "infrared", "gruneisen_parameter": 0.03, "slope_cm-1_per_GPa": 0.1, "kinetic_energy_and_motion": "O 89%"}, {"frequency_cm-1": 410, "symmetry": "B3u", "allowed_in": "infrared", "gruneisen_parameter": 0.92, "slope_cm-1_per_GPa": 2.1, "kinetic_energy_and_motion": "O 83%, Ga 15%"}, {"frequency_cm-1": 426, "symmetry": "B3g", "allowed_in": "Raman", "gruneisen_parameter": 0.69, "slope_cm-1_per_GPa": 1.6, "kinetic_energy_and_motion": "O 100%"}, {"frequency_cm-1": 444, "symmetry": "Ag", "allowed_in": "Raman", "gruneisen_parameter": 0.96, "slope_cm-1_per_GPa": 2.4, "kinetic_energy_and_motion": "O 100%"}, {"frequency_cm-1": 503, "symmetry": "B2g", "allowed_in": "Raman", "gruneisen_parameter": 0.8, "slope_cm-1_per_GPa": 2.3, "kinetic_energy_and_motion": "O 100%"}, {"frequency_cm-1": 514, "symmetry": "B3u", "allowed_in": "infrared", "gruneisen_parameter": 0.57, "slope_cm-1_per_GPa": 1.6, "kinetic_energy_and_motion": "O 86%"}, {"frequency_cm-1": 546, "symmetry": "Au", "allowed_in": "neither Raman nor infrared", "gruneisen_parameter": 2.79, "slope_cm-1_per_GPa": 8.6, "kinetic_energy_and_motion": "O 96%; stretches Ga–O"}, {"frequency_cm-1": 558, "symmetry": "B2u", "allowed_in": "infrared", "gruneisen_parameter": 2.5, "slope_cm-1_per_GPa": 7.8, "kinetic_energy_and_motion": "O 97%; stretches Ga–O"}, {"frequency_cm-1": 566, "symmetry": "B3u", "allowed_in": "infrared", "gruneisen_parameter": 2.3, "slope_cm-1_per_GPa": 7.3, "kinetic_energy_and_motion": "O 97%; stretches Ga–O"}, {"frequency_cm-1": 574, "symmetry": "B2u", "allowed_in": "infrared", "gruneisen_parameter": 2.3, "slope_cm-1_per_GPa": 7.4, "kinetic_energy_and_motion": "O 98%; stretches Ga–O"}, {"frequency_cm-1": 582, "symmetry": "Au", "allowed_in": "neither Raman nor infrared", "gruneisen_parameter": 2.46, "slope_cm-1_per_GPa": 8.0, "kinetic_energy_and_motion": "O 97%; stretches Ga–O"}, {"frequency_cm-1": 600, "symmetry": "B1u", "allowed_in": "infrared", "gruneisen_parameter": 2.24, "slope_cm-1_per_GPa": 7.5, "kinetic_energy_and_motion": "O 97%; stretches Ga–O"}, {"frequency_cm-1": 618, "symmetry": "B1g", "allowed_in": "Raman", "gruneisen_parameter": 1.87, "slope_cm-1_per_GPa": 6.5, "kinetic_energy_and_motion": "O 98%; stretches Ga–O"}, {"frequency_cm-1": 682, "symmetry": "B2g", "allowed_in": "Raman", "gruneisen_parameter": 1.94, "slope_cm-1_per_GPa": 7.4, "kinetic_energy_and_motion": "O 100%; stretches Ga–O"}, {"frequency_cm-1": 708, "symmetry": "B3g", "allowed_in": "Raman", "gruneisen_parameter": 1.94, "slope_cm-1_per_GPa": 7.7, "kinetic_energy_and_motion": "O 100%; stretches Ga–O"}], "bulk_modulus_GPa": 178, "percent_change_of_axes_for_1_percent_of_volume": {"a": 0.39, "b": 0.38, "c": 0.23}}, "measured": ["Measured: bulk modulus 165 GPa (second-order Birch-Murnaghan fit to published V-P data).", "Measured: bulk modulus 172 GPa (isothermal equation of state from diffraction to 2.2 GPa)."], "ground_state": {"method": "r²SCAN", "program": "dft", "energy_above_hull_meV_per_atom": 0, "magnetic_order": "none"}, "notes_on_the_results": {"notes": ["A separate calculation of its harmonic spectrum, by frozen waves, found no imaginary mode at its own wavevectors."]}, "run_times": {"this_property": ["r²SCAN relaxation in a fixed cell, 6 runs (20 atoms, 150 k-points): from 10 s (1 step) to 18 s (4 steps) on 16 vCPUs (AMD EPYC), summing to 90 s.", "r²SCAN DFPT Γ-point phonons with their ground state, 3 runs (20 atoms, 36 k-points): 32 to 35 s each on 16 vCPUs (AMD EPYC), summing to 1.7 min.", "Together these used 51 vCPU-minutes."]}}